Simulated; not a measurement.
{"formula": "Cs2NaLaCl6", "space_group": "Fm-3m", "property": "relaxed structure and formation energy", "method": {"name": "r²SCAN+rVV10", "program": "dft", "known_error": "On compounds with a large volume per atom in our tests, it missed measured formation enthalpies by 0.06 eV per atom and volumes by 1.7% on average. Its competing phases and elements may have used any of our builds. Put on one zero, their energies agreed within 0.13 meV per atom in nine of ten, but about one magnetic run in fifty ended in another state."}, "notes": ["The hull is built from a list of measured and predicted phases of these elements, in the same method. Most of those were relaxed by a learned potential and then loosely by DFT, which in a few left the potential's cell as it was.", "The formation energy is relative to bcc Cs, bcc Na, double hcp La and Cl₂ molecules.", "Our list of phases has no other structure of this formula, so none was compared.", "The gap of a halide in r²SCAN+rVV10 is typically 25 to 35% too narrow, by our tests."], "caution": "Some of these results are doubtful; see the notes after them.", "values": {"formation_energy_eV_per_atom": -2.529, "energy_above_hull_meV_per_atom": 17, "cohesive_energy_eV_per_atom": 4.01, "band_gap_eV": 5.4, "gap_is_direct": true, "least_direct_gap_eV": 5.4, "density_g_per_cm3": 3.29, "volume_Å3_per_atom": 32.34, "magnetic_order": "none", "dimensions_of_bonding": 3, "is_polar": false, "nearest_neighbours_Å": {"Na–Cl": 2.69, "La–Cl": 2.76, "Cs–Cl": 3.85}, "neighbours": {"Cs": "12 Cl at 3.85 Å [CsCl₁₂ cuboctahedron]", "Na": "6 Cl at 2.69 Å [NaCl₆ octahedron]", "La": "6 Cl at 2.76 Å [LaCl₆ octahedron]", "Cl": "1 Na at 2.69 Å, 1 La at 2.76 Å and 4 Cs at 3.85 Å"}, "lowest_mixture_of_other_formulas": [{"formula": "Cs2LaCl5", "space_group": "Pnma", "share_of_atoms": 0.8, "formation_energy_eV_per_atom": -2.646, "structure_is_from": "the Materials Project"}, {"formula": "NaCl", "space_group": "Fm-3m", "share_of_atoms": 0.2, "formation_energy_eV_per_atom": -2.147, "structure_is_from": "the Materials Project"}], "energy_above_that_mixture_meV_per_atom": 17}, "measured": ["Measured on Cs2NaLaCl6 (elpasolite, Fm-3m): density 3.26 g/cm³ (single crystal, Ce-doped).", "Measured: formation enthalpy -2391 kJ/mol (ideal cryolite (elpasolite), cubic, single crystal, 298 K, solution calorimetry with thermochemical cycle)."], "structure": {"cell": {"a": 10.897}, "sites": [["Cs", "8c", 0.25, 0.25, 0.25], ["Na", "4a", 0, 0, 0], ["La", "4b", 0.5, 0.5, 0.5], ["Cl", "24e", 0.2471, 0, 0]], "relaxed_in": "r²SCAN+rVV10", "before_relaxation": {"source": "a calculated one from the Materials Project", "space_group": "Fm-3m", "cell": {"a": 11.159}, "sites": [["Cs", "8c", 0.25, 0.25, 0.25], ["Na", "4a", 0, 0, 0], ["La", "4b", 0.5, 0.5, 0.5], ["Cl", "24e", 0.2512, 0, 0]]}}, "notes_on_the_results": {"notes": ["A learned potential took the relaxation's first steps, and DFT finished it. Its relaxation looked for no distortion of lower symmetry, except any that an order of spins or orbitals brings. A separate calculation of its harmonic phonons, in the same method, gave an imaginary mode. That may mean that the crystal would distort at 0 K. These values are for the structure as given.", "Through its 6 Cl, Na shares corners with 6 La. Through its 6 Cl, La shares corners with 6 Na. That count leaves out Cs.", "The relaxed crystal is itself among the listed phases, one from the Materials Project, and the Materials Project or the COD lists a sample in its space group.", "No moments survive from a start with parallel spins.", "The band gap is direct, at Γ."]}, "run_times": {"relaxation_and_ground_state": ["r²SCAN+rVV10 single point, 2 runs (10 atoms): 9 s (3×3×3 k-mesh, spin-polarised) and 9 s (5×5×5 k-mesh) on 4 vCPUs (AMD EPYC).", "r²SCAN+rVV10 relaxation (10 atoms, 3×3×3 k-mesh, 5 steps): 10 s on 4 vCPUs (AMD EPYC).", "r²SCAN+rVV10 single point with band energies, 2 runs (10 atoms, 3×3×3 k-mesh): 7 s (bands at 2 k-points) and 13 s (bands at 20 k-points) on 4 vCPUs (AMD EPYC).", "Together these used 3.2 vCPU-minutes."]}}